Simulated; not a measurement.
{"formula": "SrTiVO5", "space_group": "C2/c", "property": "surface energy and work function", "of": {"face": "(1 1 0)", "termination": "O, with SrV at 1.57 Å beneath it as cut"}, "method": {"name": "r²SCAN on a slab", "program": "dft", "known_error": "In our r²SCAN tests on four faces of Fe and Ni, work functions were 0.25 to 1.0 eV too low, and Fe's mean surface energy matched measurement; other magnets' are untested."}, "notes": ["The slab was started in the crystal's magnetic order, and no other was tried at the face.", "The surface stress is rough: in our test on one face of a metal, it went from 0.8 to 1.9 N/m with the mesh and the thickness.", "The moments are sizes, for each element's outermost atoms, however deep those lie. Each is within a sphere whose radius is about 0.4 of its atom's shortest bond, so a change in that bond at the face changes the value by that alone.", "The cut isn't flat, but goes round some atoms.", "The cut breaks 14.9 Sr–O (2.55 to 2.57 Å) and 5.0 Ti–O (2.04 Å) bonds per nm², for the two new faces together.", "In r²SCAN+U (U = 1.4 eV on Ti and 1 eV on V) the crystal has a gap of 0.36 eV. Here it's relaxed and cut without the U, which our slabs keep only for closed shells, or for magnets with a clear gap. The slab's d or f electrons may still have settled in other orbitals than the crystal's, which isn't checked directly.", "The slab's atoms weren't shaken in DFT, so any distortion that orders the orbitals at the face may have been missed. In our tests with a U on six faces whose ions have a choice of orbitals, shaking lowered two surface energies, by 12 and 23%.", "The slab is bare and stoichiometric. A learned potential (PET-OMat) chose its cut and starting positions, from which r²SCAN relaxed it. A reconstruction may have been missed, and no other thickness was tried.", "The remaining notes are on the crystal's structure and ground state.", "Without a U, r²SCAN can turn an insulating oxide or halide with moments into a metal.", "r²SCAN can give a metal moments that are too large, or that the real one lacks, and can choose the wrong order."], "caution": "Some of these results are doubtful; see the notes after them.", "structure": {"cell": {"a": 6.714, "b": 9.227, "c": 7.216, "beta": 111.97}, "sites": [["Sr", "4e", 0, 0.3265, 0.25], ["Ti", "4a", 0, 0, 0], ["V", "4e", 0, 0.682, 0.25], ["O", "4e", 0, 0.059, 0.25], ["O", "8f", 0.0922, 0.2016, 0.6012], ["O", "8f", 0.1875, 0.4382, 0.9175]], "relaxed_in": "r²SCAN", "starting_structure": "a calculated one from the Alexandria database", "slab": {"atoms": 48, "thickness_A": 15.5, "surface_cell": {"a": 5.71, "b": 7.22, "gamma": 102.7}}}, "values": {"surface_energy_J_per_m2": 0.75, "work_function_eV": 3.67, "tensile_surface_stress_averaged_over_directions_N_per_m": 1.8, "outer_atoms_move_out_from_slab_middle_A": {"O": -0.32}, "moment_within_spheres_of_topmost_atoms_μB": {"V": 0.05}, "their_moment_within_spheres_in_the_crystal_μB": {"V": 0.65}}, "ground_state": {"method": "r²SCAN", "program": "dft", "energy_above_hull_meV_per_atom": 53, "magnetic_order": "ferromagnetic", "kind_of_order_is_decided_in_this_method": false}, "notes_on_the_results": {"notes": ["Another cut of this face, which the learned potential puts about as low or lower, wasn't calculated to the end or failed a check.", "The remaining notes are on the crystal's structure and ground state.", "The magnetic order is undecided, since the lowest states are too close to rank with confidence.", "The gap depends on the order: in r²SCAN and on the same k-points, another state, with opposed spins and no net moment, has a gap of 0.23 eV."]}, "run_times": {"this_property": ["The learned potential PET-OMat, first guess at the structure, which DFT may not use (16 atoms): 16 s on 4 vCPUs (AMD EPYC).", "The learned potential PET-OMat, screening and relaxations of candidate slabs, 3 runs (at most 96 atoms): from 2.4 min (1 face) to 7.9 min (14 faces) on 16 vCPUs, summing to 13 min.", "r²SCAN relaxation in a fixed cell, 5 runs (spin-polarised, cell with vacuum): from 4.9 min (64 atoms, 20 k-points, 7 steps) to 13 min (64 atoms, 28 k-points, 8 steps) on 16 vCPUs (Intel Xeon), summing to 41 min.", "r²SCAN single point, 8 runs (spin-polarised): from 95 s (16 atoms, 1,008 k-points) to 11 min (64 atoms, 50 k-points, cell with vacuum) on 16 vCPUs (Intel Xeon), summing to 40 min.", "r²SCAN single point with band energies, 2 runs (64 atoms, spin-polarised, cell with vacuum): 4.5 min (48 k-points, bands at 14 k-points) and 9.4 min (50 k-points, bands at 22 k-points) on 16 vCPUs (Intel Xeon).", "Together these used 29 vCPU-hours.", "These runs were for 5 cuts of its faces together."]}}